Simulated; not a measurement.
{"formula": "Gd2(SO4)3", "space_group": "R-3c", "property": "relaxed structure and formation energy", "method": {"name": "r²SCAN", "program": "dft", "known_error": "On oxides and halides in our tests, it missed measured formation enthalpies by 0.07 eV per atom and volumes by 1% on average. Its competing phases and elements may have used any of our builds. Put on one zero, their energies agreed within 0.13 meV per atom in nine of ten, but about one magnetic run in fifty ended in another state."}, "notes": ["A learned potential took the relaxation's first steps, and DFT finished it. No distortion of lower symmetry was looked for, except any that an order of spins or orbitals brings, so the crystal may be unstable against one.", "The hull is built from a list of measured and predicted phases of these elements, in the same method. Most of those were relaxed by a learned potential and then loosely by DFT, which in a few left the potential's cell as it was.", "A label such as O1 counts that element's sites, in the structure's order.", "The gap in r²SCAN is typically 20 to 30% too narrow, by our tests.", "r²SCAN can choose the wrong magnetic order, or give one to a crystal that really has none."], "caution": "Some of these results are doubtful; see the notes after them.", "structure": {"cell": {"a": 9.343, "c": 23.934}, "sites": [["Gd", "12c", 0, 0, 0.1425], ["S", "18e", 0.2835, 0, 0.25], ["O", "36f", 0.0257, 0.2062, 0.2003], ["O", "36f", 0.032, 0.2187, 0.9086]], "relaxed_in": "r²SCAN", "before_relaxation": {"source": "a guess, made by putting other elements into another crystal's structure, and relaxing or resizing it with learned potentials", "space_group": "R-3c", "cell": {"a": 9.331, "c": 23.905}, "sites": [["Gd", "12c", 0, 0, 0.1421], ["S", "18e", 0.2812, 0, 0.25], ["O", "36f", 0.0289, 0.2058, 0.2006], ["O", "36f", 0.0341, 0.2217, 0.9076]]}}, "values": {"formation_energy_eV_per_atom": -2.277, "energy_above_hull_meV_per_atom": 12, "cohesive_energy_eV_per_atom": 5.28, "band_gap_eV": 4.79, "gap_is_direct": false, "least_direct_gap_eV": 4.81, "density_g_per_cm3": 3.32, "volume_Å3_per_atom": 17.74, "magnetic_order": "ferromagnetic", "kind_of_order_is_decided_in_this_method": false, "net_moment_μB_per_formula_unit": 14.0, "dimensions_of_bonding": 3, "is_polar": false, "nearest_neighbours_Å": {"S–O": 1.47, "Gd–O": 2.27}, "neighbours": {"Gd": "6 O (3 at 2.27 and 3 at 2.28 Å) [GdO₆ octahedron, angles 87 to 94°]", "S": "4 O at 1.47 Å", "O1": "1 S at 1.47 Å and 1 Gd at 2.28 Å", "O2": "1 S at 1.47 Å and 1 Gd at 2.27 Å"}, "lowest_mixture_of_other_formulas": [{"formula": "Gd2O2(SO4)", "space_group": "C2/c", "share_of_atoms": 0.529, "formation_energy_eV_per_atom": -2.904, "structure_is_by_analogy": true}, {"formula": "SO3", "space_group": "P2_1/c", "share_of_atoms": 0.471, "formation_energy_eV_per_atom": -1.117, "structure_is_from": "the Materials Project"}], "energy_above_that_mixture_meV_per_atom": -214}, "measured": ["Measured on Gd2(SO4)3 (phase not stated): density 4.139 g/cm³ (287.6 K)."], "notes_on_the_results": {"notes": ["Another state ties with parallel spins, which are shown by convention.", "The lowest orders that were compared lie within 1 meV per magnetic atom of each other, so in this method the crystal would order only below about 10 K, if at all, unless other pairs of spins couple more strongly.", "Through its 6 O, Gd shares corners with 6 S. Through its 4 O, S shares corners with 4 Gd.", "The formation energy is relative to ferromagnetic hcp Gd, orthorhombic S₈ and O₂ molecules.", "The crystal lies 12 meV per atom above another structure of this formula, one built by analogy with a form of Sm₂S₃O₁₂, in space group C2/c. That structure has a formation energy of −2.289 eV per atom and 13.4 Å³ per atom, and is listed with 34 atoms in its primitive cell. On its own mesh of k-points, that structure's gap is 4.3 eV in r²SCAN (a full calculation may find another magnetic order, and a gap that differs by about 1 eV).", "The relaxed crystal is itself among the listed phases, one built by analogy with a form of Y₂S₃O₁₂.", "The magnetic order is undecided, since the lowest states are too close to rank with confidence.", "The band gap runs from the top of the valence bands at Γ in the majority spin to the bottom of the conduction bands at Γ in the other. The least direct gap within one spin lies at Γ."]}, "run_times": {"relaxation_and_ground_state": ["The learned potential PET-OMat, first guess at the structure, which DFT may not use (34 atoms): 15 s on 4 vCPUs (AMD EPYC).", "r²SCAN single point, 4 runs (34 atoms, 16 k-points, spin-polarised): from 30 s to 37 s (both of those: light settings) on 4 vCPUs (Intel Xeon), summing to 2.2 min.", "r²SCAN single point, 13 runs (spin-polarised): from 12 s (34 atoms, 16 k-points, light settings) to 48 s (68 atoms, 8 k-points, light settings) on 16 vCPUs (Intel Xeon), summing to 6.3 min.", "r²SCAN relaxation (34 atoms, 16 k-points, spin-polarised, 6 steps): 16 s on 16 vCPUs (Intel Xeon).", "r²SCAN single point with band energies, 2 runs (34 atoms, 4×4×4 k-mesh, spin-polarised): 30 s (bands at 27 k-points) and 50 s (bands at 14 k-points) on 16 vCPUs (Intel Xeon).", "Together these used 2.3 vCPU-hours."]}}